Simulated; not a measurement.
{"formula": "Na3RuCl7", "space_group": "Cm", "property": "band gap", "method": {"name": "HSE06, without phonons or spin–orbit coupling", "program": "dft", "known_error": "In our one test on a magnet of a 4d or 5d metal HSE06's gap was about 2 eV wider than the measured one, and in 44 magnetic insulators of 3d metals it missed by 0.7 eV on average."}, "notes": ["Whether the gap is direct is judged in the zone of the magnetic cell, which is twice as large as the crystal's primitive cell and folds its bands.", "The remaining notes are on the crystal's structure and ground state.", "r²SCAN+rVV10 can choose the wrong magnetic order, or give one to a crystal that really has none."], "caution": "The crystal's structure or ground state is in some doubt; see the notes after the results.", "values": {"band_gap_eV": 1.75, "gap_type": "indirect", "least_direct_gap_eV": 1.84}, "structure": {"cell": {"a": 10.61, "b": 8.439, "c": 6.645, "beta": 94.86}, "sites": [["Na", "2a", 0, 0, 0], ["Na", "4b", 0.1694, 0.2725, 0.4725], ["Ru", "2a", 0.6596, 0, 0.9714], ["Cl", "2a", 0.0705, 0, 0.3891], ["Cl", "2a", 0.5307, 0, 0.2413], ["Cl", "2a", 0.795, 0, 0.7012], ["Cl", "4b", 0.0327, 0.3048, 0.8056], ["Cl", "4b", 0.2873, 0.3036, 0.1239]], "relaxed_in": "r²SCAN+rVV10", "starting_structure": "a calculated one from the Alexandria database"}, "ground_state": {"method": "r²SCAN+rVV10", "program": "dft", "energy_above_hull_meV_per_atom": 81, "band_gap_eV": 0.39, "magnetic_order": "antiferromagnetic", "kind_of_order_is_decided_in_this_method": false}, "notes_on_the_results": {"notes": ["The remaining notes are on the crystal's structure and ground state.", "The magnetic order is undecided, since the lowest states are too close to rank with confidence.", "The gap depends on the order: in r²SCAN+rVV10 and on the same k-points, another state, with a net moment of 2.0 μB per formula unit, has a gap that is 0.12 eV narrower.", "The ground state leaves out spin–orbit coupling, which is strong on Ru, and can change or remove the moments, and with them the order and any gap."]}, "run_times": {"this_property": ["HSE06 single point with band energies (22 atoms, 16 k-points, bands at 3 k-points, spin-polarised): 48 s on 16 vCPUs (AMD EPYC)."]}}